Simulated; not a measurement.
{"material": "amorphous SiO₂/largely crystalline HfO₂ with an oxide layer of 75% Tc and 25% Na", "family": "dipole layers between amorphous silica and largely crystalline hafnia", "design": {"dopant": "Na", "codopant": "Tc", "share": 75}, "added_cations_1e14_per_cm2": {"Na": 1.81, "Tc": 5.44}, "method": "Learned potentials made this structure. NEP89 quenched the two films, and PET-MAD relaxed them, and then, with every mass set to 25 u, melted the middle of the stack at 5000 K, held it at 3200 K for 4.5 ps, cooled it to 1400 K in 9 ps and then to 100 K, and relaxed it. r²SCAN at 500 eV (PAW, Γ point, dipole correction) then relaxed it for up to 12 steps, towards 0.12 eV/Å. Atoms tagged 0 stayed where the potentials put them, and those tagged 2 moved as one body. The undoped stacks' and crystalline oxides' values were calculated beforehand in the DFT code, with the same PAW files. A threshold shift is the vacuum step of a blank, which is the same stack with a layer of HfO₂, less this stack's. In trials with Tc alone, no chain of bonds joined the silica to the hafnia in 8 of 11 cells. The shift of such a cell is that of two separate faces with the oxide between them, and not of a bonded gate stack.", "check_against_measurements": "This method missed its check: for six elements, differences between mean shifts were 0.32 V off, where 0.25 was allowed and predicting no change gives 0.44. That supports a large change's direction, and not its size. The other quantities are unchecked. No measured shift was compared for Na. No measured shift was compared for Tc.", "limits": "There is no silicon channel, gate metal or fixed charge, and the layer was put at the interface by hand. The potentials have no explicit long-range electrostatics. PET-MAD's energies favour large dipoles more than r²SCAN's do, so it probably exaggerates differences between layers. The slab's free faces can set its gap. The melt's height is fixed by an assumed volume for each oxide, which the added thickness mostly repeats.", "note": "This is one small glass. Its step scatters from glass to glass by 0.6 to 1.2 V, depending on the layer, so only the mean of many is a prediction. A state's shares are as the DFT code divides it among the atoms, and another division would give other shares.", "zero_of_the_shifts": "The blank only adds HfO₂ to HfO₂, which should shift nothing, yet its vacuum step lies 0.26 ± 0.05 V from that of the stack with no layer, for an unknown cause. So the zero of these shifts is unsure by about that much, and those from the blank were mostly more negative than the measured ones.", "r2SCAN": {"vacuum_step_hafnia_less_silica_eV": 0.598, "slab_gap_eV": 0.49, "highest_filled_state_shares": {"O": 0.95, "Si": 0.0, "Hf": 0.05, "Na": 0.0, "Tc": 0.0}, "lowest_empty_state_shares": {"O": 0.5, "Si": 0.01, "Hf": 0.01, "Na": 0.0, "Tc": 0.48}, "threshold_shift_V": -2.013, "largest_force_left_eV_per_angstrom": 0.966, "dopants": {"Na": {"effective_coordination_number": 4.77, "oxygen_bond_angstrom": 2.389, "share_of_its_oxygens_on_Si": 0.09, "share_of_its_oxygens_on_Hf": 0.36}, "Tc": {"effective_coordination_number": 4.07, "oxygen_bond_angstrom": 1.734, "share_of_its_oxygens_on_Si": 0.04, "share_of_its_oxygens_on_Hf": 0.42}}, "Si_O_Si_bridges": 47, "oxygens_on_one_Si": 2, "O_O_bonds": 0}, "structure_from_the_learned_potentials": {"cell_angstrom": [10.5, 10.5, 31.0], "elements": "O O O O O Si Si O Si Si Si O Si Si O O O Si O Si Si O O Si Si Si O O O O O Si O O O O O O O O Si O O O Si O O O O O O O O Si O O O Si Si O Si Si Si O Si O Si O O O O O Hf O O O Hf O Hf O O O O O O O Hf O O O Hf Hf O O O O Hf O O O O O O Hf Hf O Hf O Hf O O Hf O O Hf Hf O O Hf O Hf O Hf O Hf O Hf O O Hf O Hf O O Hf O O O O O O O Hf Hf O Na O Tc Tc O O Tc O O O O O O O O O O O O O Tc Tc Na O O O Tc O O", "tags": "101011000000111100101101001100010011001110100001010111001011010010110110211222221212112212212221212111111112222111222112211211122212121221211211111111111111111111111111111111", "positions_angstrom": [[9.753, 7.294, 10.363], [6.463, 9.793, 5.094], [8.372, 5.862, 12.085], [7.145, 3.904, 5.475], [5.849, 5.016, 12.328], [9.29, 0.765, 8.834], [5.062, 9.721, 5.932], [4.737, 3.018, 6.018], [2.286, 0.317, 6.012], [1.471, 7.931, 7.281], [6.609, 5.971, 8.367], [3.157, 4.156, 7.748], [2.129, 5.737, 11.572], [9.666, 5.833, 11.066], [1.22, 8.188, 8.886], [3.17, 4.703, 12.262], [5.326, 6.929, 7.993], [5.747, 4.28, 6.21], [2.446, 7.176, 12.209], [3.699, 2.698, 7.208], [0.153, 8.621, 10.024], [4.857, 3.066, 10.908], [3.79, 0.089, 5.376], [4.615, 3.982, 12.216], [8.681, 3.822, 6.043], [6.807, 9.943, 8.361], [9.782, 9.91, 9.579], [4.301, 8.665, 10.601], [4.597, 8.189, 5.822], [6.177, 4.528, 7.76], [0.676, 4.201, 8.387], [3.897, 2.186, 9.93], [8.748, 3.639, 7.663], [8.982, 10.395, 5.155], [0.542, 5.449, 11.837], [6.735, 5.847, 9.958], [1.889, 9.407, 6.723], [8.011, 6.479, 7.646], [9.771, 2.138, 9.566], [7.644, 0.771, 8.81], [2.152, 4.283, 9.003], [4.516, 2.015, 8.427], [9.718, 0.988, 15.228], [9.978, 0.842, 7.371], [9.97, 1.032, 5.755], [5.452, 10.163, 7.471], [8.366, 7.775, 5.332], [2.462, 2.952, 9.892], [2.732, 6.909, 7.028], [0.84, 9.057, 11.436], [0.962, 0.732, 5.148], [1.354, 8.72, 14.158], [3.565, 0.772, 10.613], [1.83, 8.617, 12.63], [9.45, 2.54, 5.396], [2.49, 1.681, 6.885], [5.66, 10.122, 11.905], [7.912, 9.303, 5.673], [5.901, 8.755, 10.998], [6.736, 8.971, 9.651], [9.066, 6.73, 6.387], [6.838, 6.014, 11.543], [4.341, 6.862, 6.683], [4.889, 5.607, 5.778], [4.063, 10.038, 11.482], [9.337, 5.275, 5.705], [9.749, 3.627, 8.915], [3.063, 9.732, 12.705], [0.046, 7.358, 6.717], [2.359, 5.586, 9.956], [9.266, 4.664, 10.043], [7.828, 9.237, 7.307], [9.557, 9.343, 24.366], [10.35, 9.66, 18.647], [9.54, 5.931, 22.241], [0.17, 0.593, 24.087], [6.888, 7.593, 25.457], [5.737, 2.343, 25.896], [4.298, 2.341, 24.377], [2.929, 9.335, 25.839], [9.691, 4.606, 19.97], [0.485, 5.844, 25.902], [6.728, 7.401, 15.871], [5.738, 5.846, 25.896], [7.523, 9.958, 19.616], [8.659, 2.286, 22.304], [6.889, 4.094, 25.462], [2.928, 5.838, 25.85], [8.139, 9.773, 16.736], [0.17, 4.091, 24.09], [9.554, 2.343, 24.369], [3.06, 7.434, 21.764], [2.892, 0.592, 23.891], [5.418, 4.091, 24.08], [2.929, 2.334, 25.855], [7.874, 2.521, 17.657], [9.556, 5.843, 24.365], [1.328, 8.04, 21.023], [0.485, 2.34, 25.906], [0.426, 2.928, 21.647], [4.416, 2.398, 22.336], [3.871, 9.254, 22.276], [3.439, 0.819, 15.187], [8.109, 7.484, 21.798], [0.371, 6.225, 20.231], [3.646, 3.443, 16.202], [5.493, 9.28, 19.788], [5.419, 7.589, 24.071], [4.3, 5.839, 24.376], [2.895, 7.579, 23.891], [8.176, 2.347, 25.834], [5.649, 6.128, 20.032], [9.542, 1.125, 20.325], [1.162, 7.113, 18.668], [1.637, 7.588, 25.476], [1.636, 4.088, 25.482], [8.145, 4.093, 23.877], [6.641, 4.866, 18.46], [1.661, 8.999, 19.14], [8.145, 0.597, 23.877], [6.886, 0.594, 25.46], [4.64, 4.425, 20.089], [7.853, 0.577, 21.548], [8.176, 9.344, 25.827], [3.66, 0.668, 21.513], [6.522, 7.606, 18.599], [8.613, 4.174, 21.545], [2.893, 4.081, 23.898], [0.486, 9.341, 25.903], [4.302, 9.34, 24.368], [8.792, 9.395, 22.16], [1.638, 0.589, 25.478], [8.446, 9.359, 13.924], [0.173, 7.594, 24.082], [3.411, 4.037, 21.556], [5.738, 9.343, 25.89], [8.177, 5.847, 25.829], [2.643, 2.324, 20.698], [8.147, 7.591, 23.874], [2.162, 9.39, 17.197], [4.328, 5.87, 22.246], [5.416, 0.593, 24.075], [2.75, 9.394, 15.435], [8.648, 8.683, 18.545], [8.264, 4.998, 15.549], [8.22, 7.113, 14.091], [4.108, 7.536, 20.0], [8.3, 0.038, 15.155], [3.369, 2.549, 14.828], [4.222, 8.133, 15.471], [6.452, 7.549, 11.909], [6.684, 3.139, 18.701], [1.974, 5.493, 21.217], [9.141, 7.476, 20.076], [5.77, 0.335, 21.175], [5.28, 2.303, 18.319], [7.232, 2.776, 20.336], [7.147, 5.54, 21.27], [4.6, 6.336, 17.456], [5.137, 9.333, 17.604], [3.601, 10.113, 19.726], [1.449, 0.182, 20.876], [6.96, 1.013, 14.838], [1.835, 2.889, 14.269], [10.488, 4.451, 17.116], [5.399, 7.716, 16.882], [0.705, 1.752, 20.423], [9.829, 1.334, 17.598], [0.07, 6.296, 15.013], [4.605, 3.009, 13.543], [9.094, 7.022, 17.29], [9.643, 5.661, 16.294], [6.308, 7.942, 21.149], [0.9, 2.298, 18.824]]}, "structure_after_r2SCAN": {"cell_angstrom": [10.5, 10.5, 31.0], "elements": "O O O O O Si Si O Si Si Si O Si Si O O O Si O Si Si O O Si Si Si O O O O O Si O O O O O O O O Si O O O Si O O O O O O O O Si O O O Si Si O Si Si Si O Si O Si O O O O O Hf O O O Hf O Hf O O O O O O O Hf O O O Hf Hf O O O O Hf O O O O O O Hf Hf O Hf O Hf O O Hf O O Hf Hf O O Hf O Hf O Hf O Hf O Hf O O Hf O Hf O O Hf O O O O O O O Hf Hf O Na O Tc Tc O O Tc O O O O O O O O O O O O O Tc Tc Na O O O Tc O O", "tags": "101011000000111100101101001100010011001110100001010111001011010010110110211222221212112212212221212111111112222111222112211211122212121221211211111111111111111111111111111111", "positions_angstrom": [[9.729, 7.296, 10.347], [6.463, 9.793, 5.094], [8.334, 5.875, 12.078], [7.145, 3.904, 5.475], [5.828, 4.914, 12.319], [9.304, 0.763, 8.845], [5.062, 9.721, 5.932], [4.737, 3.018, 6.018], [2.286, 0.317, 6.012], [1.471, 7.931, 7.281], [6.609, 5.971, 8.367], [3.157, 4.156, 7.748], [2.12, 5.75, 11.555], [9.635, 5.842, 11.07], [1.215, 8.188, 8.886], [3.135, 4.673, 12.23], [5.326, 6.929, 7.993], [5.747, 4.28, 6.21], [2.449, 7.158, 12.23], [3.699, 2.698, 7.208], [0.162, 8.61, 10.05], [4.818, 2.967, 10.952], [3.79, 0.089, 5.376], [4.558, 3.921, 12.234], [8.681, 3.822, 6.043], [6.807, 9.943, 8.361], [9.822, 9.918, 9.586], [4.269, 8.612, 10.479], [4.597, 8.189, 5.822], [6.177, 4.528, 7.76], [0.676, 4.201, 8.387], [3.859, 2.156, 9.917], [8.748, 3.639, 7.663], [8.982, 10.395, 5.155], [0.534, 5.444, 11.79], [6.727, 5.802, 9.954], [1.889, 9.407, 6.723], [8.011, 6.479, 7.646], [9.775, 2.146, 9.562], [7.657, 0.755, 8.826], [2.151, 4.288, 9.001], [4.516, 2.015, 8.427], [8.468, 1.002, 15.1], [9.978, 0.842, 7.371], [9.97, 1.032, 5.755], [5.452, 10.163, 7.471], [8.366, 7.775, 5.332], [2.445, 2.952, 9.879], [2.732, 6.909, 7.028], [0.812, 9.005, 11.485], [0.962, 0.732, 5.148], [1.425, 8.776, 14.193], [3.488, 0.703, 10.465], [1.859, 8.613, 12.672], [9.45, 2.54, 5.396], [2.49, 1.681, 6.885], [5.609, 10.114, 11.75], [7.912, 9.303, 5.673], [5.856, 8.704, 10.929], [6.746, 8.925, 9.614], [9.066, 6.73, 6.387], [6.791, 5.965, 11.55], [4.341, 6.862, 6.683], [4.889, 5.607, 5.778], [4.018, 9.991, 11.342], [9.337, 5.275, 5.705], [9.745, 3.638, 8.92], [3.062, 9.732, 12.585], [0.046, 7.358, 6.717], [2.373, 5.594, 9.937], [9.25, 4.675, 10.036], [7.828, 9.237, 7.307], [8.938, 8.665, 23.994], [9.755, 9.076, 18.199], [8.937, 5.277, 21.861], [-0.45, -0.085, 23.714], [6.269, 6.914, 25.085], [5.118, 1.664, 25.524], [3.678, 1.663, 24.004], [2.31, 8.656, 25.467], [9.048, 3.974, 19.581], [-0.134, 5.165, 25.53], [6.389, 6.637, 15.3], [5.118, 5.168, 25.524], [6.917, 9.355, 19.152], [8.087, 1.606, 21.935], [6.27, 3.415, 25.09], [2.308, 5.159, 25.478], [7.523, 9.137, 16.284], [-0.449, 3.413, 23.718], [8.935, 1.665, 23.997], [2.41, 6.795, 21.405], [2.273, -0.087, 23.519], [4.798, 3.413, 23.708], [2.309, 1.655, 25.483], [6.957, 1.949, 17.388], [8.936, 5.165, 23.993], [0.673, 7.393, 20.707], [-0.134, 1.662, 25.534], [-0.176, 2.291, 21.247], [3.786, 1.733, 21.975], [3.278, 8.562, 21.891], [3.048, 0.824, 15.212], [7.468, 6.808, 21.432], [-0.279, 5.577, 19.869], [3.536, 3.344, 16.244], [4.868, 8.634, 19.273], [4.8, 6.911, 23.699], [3.681, 5.161, 24.004], [2.276, 6.901, 23.518], [7.557, 1.668, 25.462], [4.891, 5.376, 19.929], [8.91, 0.5, 19.926], [0.508, 6.51, 18.327], [1.018, 6.91, 25.103], [1.016, 3.41, 25.11], [7.526, 3.415, 23.505], [5.764, 4.309, 18.183], [1.04, 8.38, 18.829], [7.526, -0.081, 23.505], [6.267, -0.085, 25.088], [3.966, 3.628, 19.802], [7.263, -0.089, 21.154], [7.557, 8.665, 25.455], [3.126, -0.025, 21.135], [5.91, 7.153, 17.979], [8.034, 3.505, 21.186], [2.273, 3.402, 23.526], [-0.133, 8.662, 25.531], [3.683, 8.661, 23.996], [8.175, 8.724, 21.75], [1.018, -0.089, 25.106], [7.698, 9.368, 13.526], [-0.446, 6.915, 23.709], [2.661, 3.288, 21.224], [5.118, 8.665, 25.517], [7.558, 5.168, 25.457], [2.048, 1.586, 20.278], [7.528, 6.912, 23.502], [1.77, 8.735, 17.004], [3.735, 5.214, 21.803], [4.796, -0.085, 23.702], [2.876, 9.18, 15.612], [8.106, 8.044, 18.184], [8.171, 4.086, 15.417], [8.364, 7.284, 14.17], [3.472, 6.847, 19.603], [7.323, -0.24, 14.94], [3.16, 2.524, 14.857], [4.185, 7.859, 14.798], [6.324, 7.483, 11.859], [5.789, 2.561, 18.468], [1.337, 4.844, 20.864], [8.499, 6.833, 19.695], [5.158, -0.342, 20.735], [4.44, 1.623, 18.114], [6.485, 2.188, 20.032], [6.538, 4.888, 20.974], [3.949, 5.888, 16.533], [4.446, 8.78, 17.011], [3.023, 9.456, 19.342], [0.809, -0.508, 20.453], [5.73, 0.363, 14.881], [1.682, 3.064, 14.315], [10.463, 4.108, 16.878], [5.073, 7.095, 16.285], [0.103, 1.092, 20.021], [9.012, 0.785, 17.406], [-0.353, 5.801, 14.648], [4.435, 2.933, 13.578], [8.589, 6.442, 16.838], [9.388, 5.088, 16.015], [5.725, 7.292, 20.639], [0.303, 1.604, 18.407]]}, "run_times": ["melt and quench of 2 cells with the learned potential PET-MAD, 64 runs (174 atoms): 2,402 to 5,936 s each on 4 vCPUs (AMD EPYC, Intel Xeon).", "r²SCAN relaxation, 128 runs (174 atoms): 200 to 1,229 s each on 16 vCPUs (AMD EPYC, Intel Xeon).", "HSE06 single point, 3 runs (174 atoms): 1,116 to 1,695 s each on 16 vCPUs (Intel Xeon)."]}